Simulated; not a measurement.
{"formula": "C10H10CrO5S", "space_group": "P-1", "property": "orbital make-up of the electronic states", "method": {"name": "r²SCAN+rVV10, with Löwdin's projections of the states", "program": "our DFT code", "known_error": "In our tests on 61 crystals, our DFT code and VASP agreed within 0.05 eV on a centre and 1 point on a share nine times in ten, but another choice of orbitals often changes a share by 10 to 60% of itself, and typically moves a centre by 0.1 eV, or by 0.3 for an early metal's d and 0.7 for a metal's p."}, "notes": ["Our DFT code projects the states on free atoms' orbitals, made orthogonal by Löwdin's method, and our own script averages over energy, so counts and shares are approximate.", "A shell's centre is the mean energy of the middle 80% of its filled states, over all its element's atoms, and its marks are the means around their 10% and 90% points. Its count includes its share of the bonds, so a formally empty shell has one too.", "What a shell has below the lowest energy that is counted, as in the 2s bands of N, O and F, is left out, so its count can be short.", "Energies are from the valence-band top, and states are counted down to −12 eV. A shell may have gaps between its marks, so its centre is a mean and needn't be a level. Weight in a distant band can pull a mark far out, and the centre too.", "The shares of the highest filled and the lowest empty state are means over any states that are degenerate with them. Those within 0.3 eV can differ, since a flatter band nearby can outweigh that state.", "The rest of the states lies in shells that aren't named, such as most elements' outer s, or in no orbital, as between the atoms. Most metals' empty p shells aren't projected on, so their neighbours' counts and shares take in part of that weight.", "The remaining notes are on the crystal's structure and ground state.", "In a crystal of molecules, the gap in r²SCAN+rVV10 was typically 35 to 45% narrower than by G₀W₀ in our tests."], "structure": {"cell": {"a": 6.005, "b": 8.44, "c": 12.321, "alpha": 77.84, "beta": 80.83, "gamma": 87.24}, "sites": [["Cr", "2i", 0.178, 0.2773, 0.1909], ["H", "2i", 0.086, 0.644, 0.3704], ["H", "2i", 0.1375, 0.3913, 0.5166], ["H", "2i", 0.1253, 0.0982, 0.6123], ["H", "2i", 0.1648, 0.4459, 0.6443], ["H", "2i", 0.1573, 0.151, 0.7397], ["H", "2i", 0.2409, 0.8367, 0.1975], ["H", "2i", 0.3442, 0.9815, 0.078], ["H", "2i", 0.4655, 0.731, 0.3462], ["H", "2i", 0.4681, 0.1297, 0.835], ["H", "2i", 0.496, 0.232, 0.5226], ["C", "2i", 0.0098, 0.7608, 0.6694], ["C", "2i", 0.0249, 0.8271, 0.8726], ["C", "2i", 0.039, 0.4781, 0.1449], ["C", "2i", 0.0976, 0.355, 0.6078], ["C", "2i", 0.1978, 0.188, 0.6484], ["C", "2i", 0.333, 0.0562, 0.2352], ["C", "2i", 0.3675, 0.9314, 0.1644], ["C", "2i", 0.3803, 0.3093, 0.0543], ["C", "2i", 0.3782, 0.3812, 0.2546], ["C", "2i", 0.4528, 0.1896, 0.6134], ["O", "2i", 0.0432, 0.3966, 0.8822], ["O", "2i", 0.1178, 0.7857, 0.5819], ["O", "2i", 0.148, 0.891, 0.911], ["O", "2i", 0.5035, 0.3307, 0.9715], ["O", "2i", 0.4968, 0.4474, 0.2943], ["S", "2i", 0.4171, 0.0114, 0.3613]], "relaxed_in": "r²SCAN+rVV10", "starting_structure": "a measured one from the Crystallography Open Database"}, "values": {"filled_shells": {"Cr 3d": {"electrons_per_atom": 5.4, "centre_eV": -1.75, "lower_mark_eV": -6.2, "upper_mark_eV": 0.0}, "H 1s": {"electrons_per_atom": 0.7, "centre_eV": -5.09, "lower_mark_eV": -9.2, "upper_mark_eV": -2.8}, "C 2p": {"electrons_per_atom": 2.6, "centre_eV": -5.29, "lower_mark_eV": -7.7, "upper_mark_eV": -2.3}, "O 2p": {"electrons_per_atom": 4.4, "centre_eV": -6.36, "lower_mark_eV": -8.9, "upper_mark_eV": -3.6}, "S 3p": {"electrons_per_atom": 3.7, "centre_eV": -3.45, "lower_mark_eV": -7.4, "upper_mark_eV": -1.4}}, "shares_within_0.3_eV_of_the_valence_band_top_percent": {"Cr 3d": 58, "O 2p": 19, "C 2p": 14, "S 3p": 7, "H 1s": 1, "the rest": 2}, "shares_within_0.3_eV_of_the_conduction_band_bottom_percent": {"C 2p": 60, "S 3p": 18, "H 1s": 7, "Cr 3d": 5, "O 2p": 4, "the rest": 6}, "shares_of_the_highest_filled_state_percent": {"Cr 3d": 63, "O 2p": 21, "C 2p": 14, "the rest": 2}, "shares_of_the_lowest_empty_state_percent": {"C 2p": 59, "S 3p": 17, "H 1s": 7, "Cr 3d": 6, "O 2p": 4, "the rest": 7}}, "ground_state": {"method": "r²SCAN+rVV10", "program": "our DFT code", "energy_above_hull_meV_per_atom": 342, "magnetic_order": "none"}, "run_times": {"this_property": ["Our DFT code, r²SCAN+rVV10 single point with density of states (54 atoms, 45 k-points, 350-point k-mesh for the density of states): 2.0 min on 16 vCPUs (AMD EPYC)."]}}